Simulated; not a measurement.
{"series": "on amorphous Ta₂O₅ with 4.7 OH per nm²: first ZrL₄ binds at O–H and loses L as HL; and in this step H₂O replaces the grafted group's L with OH, releasing HL", "what_changes": "the ligand L", "about": "These values are gathered from the members' own records, and the series may have further members that aren't given here. A pair of members is compared in the methods that have both. The methods disagree on it if two put it in opposite orders, each by more than any stated margin, and it's otherwise too close to tell if one is within that margin. Signs are counted likewise. A percentage is null where the mean size is within the margin. Agreement between methods doesn't show that they're right.", "quantities": [{"quantity": "the adsorption energy, in eV", "methods_and_checks": ["Plane-wave PAW DFT on slabs in the DFT code, with no zero-point terms. A learned potential proposed the structures, r²SCAN+rVV10 converged them, and any other method is a single point on those. This sort of step missed our check against measurements. Against 4 measured apparent activation energies, of silanes with silica's OH and of water with Al–CH₃, with zero-point terms added, r²SCAN+rVV10 was off by 0.27 eV on average (31% of their mean size), and too low in 2. On the same structures the error was 0.26 eV (30%) in HSE06-D3(BJ), 0.28 eV (33%) in rev-vdW-DF2, 0.48 eV (56%) in RPBE. Of 5 differences over 0.3 eV between those cases, r²SCAN+rVV10 had the right sign in 3, and was off by 0.45 eV (55%) on average. One reference was measured in supercritical CO₂, and one is our slope through two measured rates. No barrier of a metal precursor, or on a nitride, was checked. As a rough test of energies, one molecule's ligand exchanges in r²SCAN+rVV10 released this share of a whole cycle's measured heat, which includes the film's condensation: 72% for Al₂O₃. RPBE has no dispersion term, so can put a state that dispersion binds, as it does a large adsorbed molecule, far too high. The methods' agreement is therefore also counted without it."], "members": [{"member": "NEtMe", "note": "Its own record lists a doubt. Its path starts with one bond already parted, for which no saddle was located. Its largest rise ends at a product far above its lowest. Its barrier is out of a deeper well, in which a bond has already changed. It lies at whichever site of one amorphous patch its own search chose, so a difference from another member can be that of their sites.", "r²SCAN+rVV10": -0.88, "HSE06-D3(BJ)": -0.84, "rev-vdW-DF2": -0.82, "RPBE": -0.44, "ωB97M-V": -0.77}, {"member": "NMe₂", "note": "Its own record lists a doubt. A ligand on its prepared surface had taken a further hydrogen. It lies at whichever site of one amorphous patch its own search chose, so a difference from another member can be that of their sites.", "r²SCAN+rVV10": -0.79, "HSE06-D3(BJ)": -0.78, "rev-vdW-DF2": -0.73, "RPBE": -0.46, "ωB97M-V": -0.72}], "agreement": {"margin": 0.03, "all methods but RPBE": {"on_each_member's_sign": {"agree": 2, "disagree": 0}, "on_each_pair's_order": {"agree": 1, "disagree": 0}}, "all methods": {"on_each_member's_sign": {"agree": 2, "disagree": 0}, "on_each_pair's_order": {"agree": 0, "disagree": 0, "too_close_to_tell": 1}}, "HSE06-D3(BJ) against r²SCAN+rVV10": {"on_each_member's_sign": {"agree": 2, "disagree": 0}, "on_each_pair's_order": {"agree": 1, "disagree": 0}, "mean_difference": 0.025, "mean_absolute_difference_as_percent_of_the_mean_size": 3.0, "mean_absolute_difference_in_changes_between_members_as_percent_of_their_mean_size": 33.3}, "rev-vdW-DF2 against r²SCAN+rVV10": {"on_each_member's_sign": {"agree": 2, "disagree": 0}, "on_each_pair's_order": {"agree": 1, "disagree": 0}, "mean_difference": 0.06, "mean_absolute_difference_as_percent_of_the_mean_size": 7.2, "mean_absolute_difference_in_changes_between_members_as_percent_of_their_mean_size": 0.0}, "ωB97M-V against r²SCAN+rVV10": {"on_each_member's_sign": {"agree": 2, "disagree": 0}, "on_each_pair's_order": {"agree": 1, "disagree": 0}, "mean_difference": 0.09, "mean_absolute_difference_as_percent_of_the_mean_size": 10.8, "mean_absolute_difference_in_changes_between_members_as_percent_of_their_mean_size": 44.4}, "RPBE against r²SCAN+rVV10": {"on_each_member's_sign": {"agree": 2, "disagree": 0}, "on_each_pair's_order": {"agree": 0, "disagree": 0, "too_close_to_tell": 1}, "mean_difference": 0.385, "mean_absolute_difference_as_percent_of_the_mean_size": 46.1, "mean_absolute_difference_in_changes_between_members_as_percent_of_their_mean_size": 122.2}}}, {"quantity": "the reaction energy, in eV", "methods_and_checks": ["Plane-wave PAW DFT on slabs in the DFT code, with no zero-point terms. A learned potential proposed the structures, r²SCAN+rVV10 converged them, and any other method is a single point on those. This sort of step missed our check against measurements. Against 4 measured apparent activation energies, of silanes with silica's OH and of water with Al–CH₃, with zero-point terms added, r²SCAN+rVV10 was off by 0.27 eV on average (31% of their mean size), and too low in 2. On the same structures the error was 0.26 eV (30%) in HSE06-D3(BJ), 0.28 eV (33%) in rev-vdW-DF2, 0.48 eV (56%) in RPBE. Of 5 differences over 0.3 eV between those cases, r²SCAN+rVV10 had the right sign in 3, and was off by 0.45 eV (55%) on average. One reference was measured in supercritical CO₂, and one is our slope through two measured rates. No barrier of a metal precursor, or on a nitride, was checked. As a rough test of energies, one molecule's ligand exchanges in r²SCAN+rVV10 released this share of a whole cycle's measured heat, which includes the film's condensation: 72% for Al₂O₃. RPBE has no dispersion term, so can put a state that dispersion binds, as it does a large adsorbed molecule, far too high. The methods' agreement is therefore also counted without it."], "members": [{"member": "NEtMe", "note": "Its own record lists a doubt. Its largest rise ends at a product far above its lowest. Its barrier is out of a deeper well, in which a bond has already changed. It lies at whichever site of one amorphous patch its own search chose, so a difference from another member can be that of their sites.", "r²SCAN+rVV10": -0.76, "HSE06-D3(BJ)": -0.81, "rev-vdW-DF2": -0.68, "RPBE": -1.2, "ωB97M-V": -0.85}, {"member": "NMe₂", "note": "Its own record lists a doubt. A ligand on its prepared surface had taken a further hydrogen. It lies at whichever site of one amorphous patch its own search chose, so a difference from another member can be that of their sites.", "r²SCAN+rVV10": -0.69, "HSE06-D3(BJ)": -0.65, "rev-vdW-DF2": -0.69, "RPBE": -1.01, "ωB97M-V": -0.64}], "agreement": {"margin": 0.03, "all methods but RPBE": {"on_each_member's_sign": {"agree": 2, "disagree": 0}, "on_each_pair's_order": {"agree": 0, "disagree": 0, "too_close_to_tell": 1}}, "all methods": {"on_each_member's_sign": {"agree": 2, "disagree": 0}, "on_each_pair's_order": {"agree": 0, "disagree": 0, "too_close_to_tell": 1}}, "HSE06-D3(BJ) against r²SCAN+rVV10": {"on_each_member's_sign": {"agree": 2, "disagree": 0}, "on_each_pair's_order": {"agree": 1, "disagree": 0}, "mean_difference": -0.005, "mean_absolute_difference_as_percent_of_the_mean_size": 6.2, "mean_absolute_difference_in_changes_between_members_as_percent_of_their_mean_size": 128.6}, "rev-vdW-DF2 against r²SCAN+rVV10": {"on_each_member's_sign": {"agree": 2, "disagree": 0}, "on_each_pair's_order": {"agree": 0, "disagree": 0, "too_close_to_tell": 1}, "mean_difference": 0.04, "mean_absolute_difference_as_percent_of_the_mean_size": 5.5, "mean_absolute_difference_in_changes_between_members_as_percent_of_their_mean_size": 114.3}, "ωB97M-V against r²SCAN+rVV10": {"on_each_member's_sign": {"agree": 2, "disagree": 0}, "on_each_pair's_order": {"agree": 1, "disagree": 0}, "mean_difference": -0.02, "mean_absolute_difference_as_percent_of_the_mean_size": 9.7, "mean_absolute_difference_in_changes_between_members_as_percent_of_their_mean_size": 200.0}, "RPBE against r²SCAN+rVV10": {"on_each_member's_sign": {"agree": 2, "disagree": 0}, "on_each_pair's_order": {"agree": 1, "disagree": 0}, "mean_difference": -0.38, "mean_absolute_difference_as_percent_of_the_mean_size": 52.4, "mean_absolute_difference_in_changes_between_members_as_percent_of_their_mean_size": 171.4}}}]}